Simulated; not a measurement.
{"formula": "PbAcO2Cl", "space_group": "I4mm", "property": "band gap", "method": {"name": "HSE06, without phonons or spin–orbit coupling, but for the values that name the coupling", "program": "dft", "known_error": "In our tests on ten halides of Tl or Pb, HSE06 without spin–orbit coupling missed the measured gap by 0.3 eV on average, either way."}, "notes": ["HSE06's band edges were sought on its k-mesh, at points where the ground state's bands lie at or near their edges, and where its own levels pointed to a narrower gap. So a place that symmetry doesn't fix is usually taken from those bands, and is only rough.", "The change that spin–orbit coupling makes to the gap is from HSE06 made self-consistent with it.", "In our tests on five halides of Tl or Pb, HSE06's gap with the coupling was 0.4 to 1.0 eV narrower than the measured one.", "Coordinates of k are in the reciprocal axes of the conventional cell."], "structure": {"cell": {"a": 4.123, "c": 12.619}, "sites": [["Pb", "2a", 0, 0, 0], ["Ac", "2a", 0, 0, 0.3084], ["O", "4b", 0, 0.5, 0.4085], ["Cl", "2a", 0, 0, 0.6846]], "relaxed_in": "r²SCAN+rVV10", "starting_structure": "a calculated one from the Alexandria database"}, "values": {"band_gap_eV": 3.66, "gap_type": "indirect", "valence_top_at": "near k = (0.37, 0, 0)", "conduction_bottom_at": "zone-boundary point k = (0, 0, 1)", "least_direct_gap_eV": 4.16, "least_direct_gap_at": "zone-boundary point k = (0, 0, 1)", "band_gap_with_spin_orbit_eV": 3.47, "least_direct_gap_with_spin_orbit_eV": 3.97}, "ground_state": {"method": "r²SCAN+rVV10", "program": "dft", "energy_above_hull_meV_per_atom": 53, "band_gap_eV": 3.08, "band_gap_with_spin_orbit_eV": 2.87, "magnetic_order": "none"}, "run_times": {"this_property": ["HSE06 single point with band energies, 2 runs (5 atoms): 12 s (32 k-points, bands at 2 k-points) and 22 s (75 k-points, bands at 5 k-points) on 16 vCPUs (Intel Xeon).", "HSE06+SOC single point with band energies (5 atoms, 32 k-points, bands at 2 k-points): 2.8 min on 16 vCPUs (Intel Xeon).", "Together these used 54 vCPU-minutes."]}}